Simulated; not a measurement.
{"formula": "In4Se3", "space_group": "Pnnm", "property": "vacancy", "of": {"defect": "In vacancy", "site": ["In", "4g", 0.1048, 0.4253, 0], "charge": 0}, "method": {"name": "r²SCAN+rVV10 supercell, relaxed in a fixed cell", "program": "dft", "known_error": "In 25 pure metals the vacancy's energy was 0.3 eV from the measured one on average and up to 1.1 eV off, and five vacancies other than O's in compounds with a gap were 0.2 to 1.1 eV too low; no alloy or metallic compound was checked, and of magnetic compounds only two oxides, whose O vacancies were 0.3 and 0.9 eV too high."}, "notes": ["It is in a supercell of 84 atoms that repeats every 12.3 Å.", "This functional tends to spread holes that may really be localised, with a distortion and a deep level, and no starting structure was made to localise a single one.", "Only the neutral defect was calculated, though in a crystal with a gap a charged one may cost less.", "An element's sites are numbered in the order in which the structure lists them."], "caution": "Some of these results are doubtful; see the notes after them.", "structure": {"cell": {"a": 12.369, "b": 15.302, "c": 4.099}, "sites": [["In", "4g", 0.0251, 0.1865, 0], ["In", "4g", 0.1048, 0.4253, 0], ["In", "4g", 0.1434, 0.0327, 0], ["In", "4g", 0.1607, 0.7099, 0], ["Se", "4g", 0.3432, 0.4241, 0], ["Se", "4g", 0.3484, 0.0957, 0], ["Se", "4g", 0.3609, 0.7704, 0]], "relaxed_in": "r²SCAN+rVV10", "starting_structure": "a calculated one from the Materials Project"}, "values": {"formation_energy_with_its_atom_put_in_its_element_eV": 0.66, "the_same_with_no_atom_moved_eV": 0.78, "element_as": "fcc In (space group Fm-3m)", "change_of_net_moment_muB": null}, "ground_state": {"method": "r²SCAN+rVV10", "program": "dft", "energy_above_hull_meV_per_atom": 9, "magnetic_order": "none"}, "notes_on_the_results": {"notes": ["Of the sites that DFT relaxed, the cheapest is In2.", "Relaxing moves the nearest atoms: 5 Se by between 0.04 Å inwards and 0.06 Å outwards; 1 In by 0.04 Å inwards.", "It has no moment in this cell, where both spins share an odd number of electrons equally, though a lone vacancy would have at least one unpaired. The crystal's gap in r²SCAN+rVV10 is 0.41 eV, and the vacancy leaves 1.0 holes in the valence band or near it. Electrons or holes crowd the band of so small a cell, and an estimate of that, 0.21 eV, has been taken off the energy. Even so, the vacancy's energy can lie 0.5 eV from a lone one's.", "A learned potential (PET-OMat) gave DFT its first guesses, and found no other low minimum by pushing the atoms around this vacancy. Also relaxed: In1, 1.30 eV higher (its largest move is In's 0.72 Å and its shortest new contact is In–Se at 2.91 Å); In4 from the undistorted crystal, 1.51 eV higher (its largest move is In's 0.43 Å). A further site was relaxed only with that potential, which puts In3 higher, though it can misrank them.", "The crystal lies above a mixture that has elemental In, so In's chemical potential in it may be above the element's, which would raise the energy by as much.", "The remaining notes are on the crystal's structure and ground state.", "In r²SCAN+rVV10, a gap as narrow as this crystal's is often half the real one, or less."]}, "run_times": {"this_property": ["The learned potential PET-OMat, relaxations of a supercell with a vacancy (83 atoms, 4 defect positions): 64 s on 16 vCPUs (AMD EPYC).", "r²SCAN+rVV10 relaxation in a fixed cell, 2 runs (83 atoms, 4 k-points): 5 s (6 steps) and 6 s (10 steps) on one H100 GPU.", "r²SCAN+rVV10 relaxation in a fixed cell, 4 runs (4 k-points): from 51 s (84 atoms, 5 steps) to 2.8 min (83 atoms, 13 steps) on 16 vCPUs, summing to 7.2 min.", "r²SCAN+rVV10 single point, 4 runs (83 atoms, 4 k-points, spin-polarised): 5 to 6 s each on one H100 GPU, summing to 22 s.", "r²SCAN+rVV10 single point, 8 runs: from 56 s to 2.9 min (both of those: 83 atoms, 4 k-points, spin-polarised) on 16 vCPUs, summing to 14 min.", "r²SCAN+rVV10 single point, 5 runs: from 24 s (28 atoms, 12 k-points) to 3.5 min (83 atoms, 4 k-points) on 4 vCPUs (Intel Xeon), summing to 8.8 min.", "Together these used 6.6 vCPU-hours and 33 s of an H100.", "Its runs, timed or not, include those on the perfect crystal, but not any shared ones behind its element's energy."]}}